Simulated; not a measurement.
{"formula": "LaRu2", "space_group": "Fd-3m", "property": "relaxed structure and ground state", "method": {"name": "rev-vdW-DF2", "program": "VASP 6.6.1", "in_general": "The crystal is relaxed with density functional theory in VASP, a plane-wave PAW code, using rev-vdW-DF2, a nonlocal van der Waals functional, with spin. DFT starts from a learned potential's guess (PET-MAD or PET-OMat) where that lies near the starting structure, and from the starting structure too where the guess goes far. A few collinear magnetic orders are tried wherever a moment survives, and the relaxation keeps the starting symmetry unless such an order lowers it. All this is at 0 K, for perfectly ordered crystals, without zero-point energy, spin–orbit coupling or a Hubbard U. VASP gives the energies, forces and stresses, and our own optimiser moves the atoms and the cell, with the stress corrected for the finite cutoff."}, "values": {"volume_Å3_per_atom": 18.74, "density_g_per_cm3": 10.07, "formation_energy_eV_per_atom": -0.107, "band_gap_eV": 0.0, "magnetic_order": "none"}, "structure": {"origin_choice": 2, "cell": {"a": 7.662}, "sites": [["La", "8a", 0.125, 0.125, 0.125], ["Ru", "16d", 0.5, 0.5, 0.5]], "relaxed_in": "rev-vdW-DF2", "starting_structure": "a measured one from the Crystallography Open Database", "before_relaxation": {"space_group": "Fd-3m", "origin_choice": 2, "cell": {"a": 7.71}, "sites": [["La", "8a", 0.125, 0.125, 0.125], ["Ru", "16d", 0.5, 0.5, 0.5]]}}, "measured": ["Measured at an unlisted temperature: a = 7.710 Å (Dewees et al., Journal of the Less-Common Metals 86, L9, 1982; COD 1523459). The relaxed volume is 1.9% smaller."], "notes_on_the_results": {"notes": ["Relaxed LaRu₂: space group Fd-3m, 6 atoms in the primitive cell, 18.74 Å³ per atom, 10.07 g/cm³", "Neighbours: La has 12 Ru at 3.18 Å and 4 La at 3.32 Å. Ru has 6 Ru at 2.71 Å and 6 La at 3.18 Å [icosahedron].", "Formation energy: −0.107 eV per atom, from double hcp La (space group P6_3/mmc) and hcp Ru (space group P6_3/mmc).", "Magnetism: no moments. No lower state came from starting with parallel or opposed spins.", "Band gap (rev-vdW-DF2): none, so it is a metal. The density of states at the Fermi level, averaged over about 0.1 eV, is 1.30 per eV per atom."]}, "run_times": {"this_calculation": ["VASP, rev-vdW-DF2 single point, 9 runs (6 atoms): from 43 s (4×4×4 k-mesh, spin-polarised, light settings) to 2.2 min (6×6×6 k-mesh, spin-polarised, light settings) on 16 vCPUs, summing to 11 min.", "The learned potential PET-OMat, finite-difference Hessian to precondition DFT's relaxation (6 atoms): 11 s on 4 vCPUs (AMD EPYC).", "VASP, rev-vdW-DF2 relaxation (6 atoms, 6×6×6 k-mesh, 3 steps): 96 s on 16 vCPUs (Intel Xeon).", "VASP, rev-vdW-DF2 single point with band energies (6 atoms, 432 k-points, bands at 45 k-points): 1.9 min on 16 vCPUs (AMD EPYC).", "Together these used 3.9 vCPU-hours."]}}